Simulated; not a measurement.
{"formula": "Rb6O2BrCl", "space_group": "Cmmm", "property": "orbital make-up of the electronic states", "method": {"name": "r²SCAN+rVV10, with Löwdin's projections of the states", "program": "our DFT code", "known_error": "In our tests on 61 crystals, our DFT code and VASP agreed within 0.05 eV on a centre and 1 point on a share nine times in ten, but another choice of orbitals often changes a share by 10 to 60% of itself, and typically moves a centre by 0.1 eV, or by 0.3 for an early metal's d and 0.7 for a metal's p."}, "notes": ["Our DFT code projects the states on free atoms' orbitals, made orthogonal by Löwdin's method, and our own script averages over energy, so counts and shares are approximate.", "A shell's centre is the mean energy of the middle 80% of its filled states, over all its element's atoms, and its marks are the means around their 10% and 90% points. Its count includes its share of the bonds, so a formally empty shell has one too.", "What a shell has below the lowest energy that is counted, as in the 2s bands of N, O and F, is left out, so its count can be short.", "Energies are from the valence-band top, and states are counted down to −12 eV, or −17 for Rb 4p. A shell may have gaps between its marks, so its centre is a mean and needn't be a level. Weight in a distant band can pull a mark far out, and the centre too.", "The shares of the highest filled and the lowest empty state are means over any states that are degenerate with them. Those within 0.3 eV can differ, since a flatter band nearby can outweigh that state.", "These states are calculated without spin–orbit coupling, which would split Br 4p and Rb 4p."], "caution": "Some of these results are doubtful; see the notes after them.", "values": {"filled_shells": {"Rb 4p": {"electrons_per_atom": 6.0, "centre_eV": -11.73, "lower_mark_eV": -12.1, "upper_mark_eV": -11.2}, "O 2p": {"electrons_per_atom": 5.4, "centre_eV": -0.56, "lower_mark_eV": -1.0, "upper_mark_eV": -0.2}, "Br 4p": {"electrons_per_atom": 5.7, "centre_eV": -4.33, "lower_mark_eV": -4.5, "upper_mark_eV": -4.3}, "Cl 3p": {"electrons_per_atom": 5.7, "centre_eV": -4.53, "lower_mark_eV": -4.6, "upper_mark_eV": -4.4}}, "shares_within_0.3_eV_of_the_valence_band_top_percent": {"O 2p": 92, "the rest": 8}, "shares_within_0.3_eV_of_the_conduction_band_bottom_percent": {"O 2p": 2, "Br 4p": 1, "the rest": 97}, "shares_of_the_highest_filled_state_percent": {"O 2p": 94, "the rest": 6}, "shares_of_the_lowest_empty_state_percent": {"the rest": 100}}, "structure": {"cell": {"a": 10.551, "b": 10.544, "c": 5.56}, "sites": [["Rb", "4e", 0.25, 0.25, 0], ["Rb", "4h", 0.3156, 0, 0.5], ["Rb", "4j", 0, 0.1912, 0.5], ["O", "4f", 0.25, 0.25, 0.5], ["Br", "2a", 0, 0, 0], ["Cl", "2b", 0.5, 0, 0]], "relaxed_in": "r²SCAN+rVV10", "starting_structure": "a calculated one, made by putting other elements into a structure from the Materials Project or the Crystallography Open Database and relaxing it with the learned potential PET-OMat"}, "ground_state": {"method": "r²SCAN+rVV10", "program": "our DFT code", "energy_above_hull_meV_per_atom": 30, "magnetic_order": "none"}, "notes_on_the_results": {"notes": ["The highest energy at which Rb 4p holds most of the states is −11.04 eV, and the next band begins 6.30 eV above that.", "The rest of the states lies in shells that aren't named, such as most elements' outer s, or in no orbital, as between the atoms. At the conduction-band bottom it is so large that the named shells are a poor description. Most metals' empty p shells aren't projected on, so their neighbours' counts and shares take in part of that weight.", "The remaining notes are on the crystal's structure and ground state.", "At its size, the gap in r²SCAN+rVV10 is typically 20 to 40% too narrow, by our tests, and can be under half the real one."]}, "run_times": {"this_property": ["Our DFT code, r²SCAN+rVV10 single point with density of states (10 atoms, 96 k-points, 640-point k-mesh for the density of states): 23 s on 16 vCPUs (Intel Xeon)."]}}